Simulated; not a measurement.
{"material": "amorphous Sn₄₇Ge₃₀In₂₃ oxide", "family": "amorphous oxide semiconductors", "design": {"base": "Sn", "second": "Ge", "second_percent": 30, "third": "In", "third_percent": 23, "fourth": null, "fourth_percent": 0}, "nominal_atomic_percent": {"Ge": 10.4, "In": 7.97, "O": 65.34, "Sn": 16.29}, "method": "One cell of this glass, which learned potentials quenched from the melt and DFT then relaxed. One cell's values scatter about the glass's. Springs kept the hot anions from pairing. So fast a quench leaves more disorder than a real glass has, and the composition may really crystallise or unmix. VASP then calculated the cells in r²SCAN+rVV10 at one k-point, without spin. A cell counts as relaxed if no force is over 0.15 eV/Å. A learned potential proposes how the ions follow a strain or a field, and directions in which it slides are pinned. That can leave one cell's modulus a fifth too high. The moduli are Voigt's averages, an upper bound. Neighbours are counted within 1.32 times the cation's usual distance to its three nearest anions, and their means are over the cations. The mean bond length averages each kind of bond's median. The formation energy is from the elements' crystals and molecules, whose runs had their own cutoff and k-meshes, with no correction. The electrons' responses are plain r²SCAN's. ε∞ is from our DFT code, by perturbation theory on a 3×3×3 mesh, with the cells as VASP had relaxed them. The ions' part of κ is VASP's, with Born charges from a finite field at one k-point. The spectrum is VASP's, of independent electrons on a 3×3×3 mesh, with the empty bands raised by HSE06's shift. Tauc's line is fitted where α is 30,000 to 200,000 per cm, and no gap is given where it ends well below the cells' lowest transitions. The index is at 633 nm, from our DFT code's ε∞, with that spectrum's dispersion.", "check_against_measurements": {"summary": "Against measurements on dense films and bulk glasses of oxides and oxynitrides, this method's mean error, and its root-mean-square error in a change, were: density 1% low and 5% (45 cases); Young's modulus 18% low and 21% (29 cases); index 1% high and 3% (34 cases); dielectric constant κ 3% low and 37% (76 cases); Tauc gap 13% low and 23% (31 cases, and 1 with no value). Over amorphous materials of all sorts, they were 1% high and 2% for 50 bond lengths, and 1% high and 13% for 53 coordination numbers. No formation energy or thermal conductivity was compared. Those cases had ε∞ from VASP's finite field at one k-point, so the index and κ with our DFT code's ε∞ haven't been compared with measurements.", "properties": {"density": {"bar": "met", "least_change_taken_as_resolved": "12%"}, "Young's modulus": {"bar": "missed, with an error in a change of 21% (23% among films), against a bar of 11% and 64% for predicting no change", "least_change_taken_as_resolved": "26%"}, "refractive index": {"bar": "missed, with an error in a change of 4.1% among films, against a bar of 3.5% and 19% for predicting no change", "least_change_taken_as_resolved": "7%"}, "dielectric constant κ": {"bar": "missed, with an error in a change of 37% (45% among films), against a bar of 15% and 90% for predicting no change", "least_change_taken_as_resolved": "57%"}, "mean bond length": {"bar": "missed, with an error in a change of 2.7% among films, against a bar of 2% and 22% for predicting no change", "least_change_taken_as_resolved": "4%"}, "mean coordination number": {"bar": "missed, with an error in a change of 13% (15% among films), against a bar of 10% and 69% for predicting no change", "least_change_taken_as_resolved": "17%"}}}, "atoms_in_the_cell": {"Ge": 10, "In": 8, "O": 64, "Sn": 16}, "density_g_per_cm3": 6.077, "youngs_modulus_gpa": 104.14, "mean_coordination": 5.5, "mean_bond_length_angstrom": 2.029, "formation_energy_ev_per_atom": -1.741, "static_dielectric_constant": 13.867, "refractive_index": 2.064, "tauc_gap_ev": 2.518, "bulk_modulus_gpa": 98.873, "shear_modulus_gpa": 39.314, "electronic_dielectric_constant": 4.06, "hse06_gap_between_levels_at_gamma_ev": 2.236, "failures": [], "structure_from_the_learned_potential": {"cubic_cell_side_angstrom": 10.795, "positions_angstrom": {"Ge": [[9.803, 4.095, 0.423], [3.441, 7.124, 4.447], [5.93, 6.284, 9.003], [6.958, 4.63, 6.643], [6.471, 0.933, 1.382], [6.649, 7.717, 6.788], [4.141, 5.16, 2.317], [6.477, 0.862, 7.667], [0.378, 7.553, 3.627], [3.446, 7.252, 10.687]], "In": [[7.14, 3.86, 2.805], [0.911, 7.425, 7.11], [8.618, 9.383, 9.071], [3.385, 9.589, 6.908], [6.797, 3.807, 10.079], [8.094, 7.088, 4.167], [9.47, 10.068, 5.744], [3.596, 4.136, 8.13]], "O": [[6.187, 1.076, 5.891], [7.701, 6.286, 6.003], [8.289, 8.4, 2.633], [4.2, 6.776, 1.49], [7.541, 8.793, 5.408], [7.192, 7.848, 8.456], [2.859, 9.835, 2.674], [5.399, 9.064, 6.616], [9.644, 5.877, 0.833], [5.377, 4.165, 1.718], [9.971, 0.595, 9.147], [0.058, 0.333, 1.721], [7.255, 5.061, 8.339], [4.143, 2.431, 3.691], [4.162, 5.565, 4.069], [9.398, 3.801, 9.372], [6.907, 5.966, 10.52], [7.906, 0.109, 0.744], [4.757, 8.223, 3.925], [0.707, 4.284, 10.448], [6.43, 4.072, 4.938], [5.49, 6.371, 7.119], [0.0, 8.49, 5.062], [1.886, 6.562, 10.786], [3.896, 10.741, 5.148], [7.74, 10.459, 7.53], [8.619, 3.702, 6.54], [5.991, 10.27, 2.98], [4.94, 4.823, 9.523], [7.24, 5.98, 2.694], [9.259, 0.174, 3.738], [0.533, 9.297, 10.461], [2.004, 7.009, 3.428], [4.544, 7.412, 9.37], [9.047, 3.402, 3.697], [1.856, 0.337, 7.133], [6.209, 8.471, 0.763], [8.992, 8.43, 0.104], [2.077, 8.76, 8.257], [2.295, 0.334, 9.992], [10.049, 1.214, 6.283], [3.116, 2.838, 6.42], [0.474, 2.969, 7.732], [10.027, 6.174, 3.872], [3.298, 8.936, 0.419], [1.245, 0.942, 4.293], [0.125, 8.349, 2.051], [2.556, 4.51, 2.041], [5.945, 2.007, 10.733], [7.401, 2.112, 8.48], [2.086, 5.484, 7.999], [8.188, 3.555, 0.875], [6.844, 1.841, 2.774], [2.801, 7.701, 5.95], [0.594, 3.275, 4.711], [10.216, 9.168, 7.591], [4.877, 0.118, 0.955], [10.543, 6.764, 8.959], [4.891, 0.494, 8.367], [10.646, 5.653, 6.589], [3.139, 2.856, 9.916], [0.031, 3.019, 1.61], [5.496, 3.51, 7.18], [2.522, 1.424, 1.574]], "Sn": [[10.394, 1.874, 3.303], [1.282, 1.978, 6.138], [0.26, 4.858, 8.498], [1.965, 3.2, 0.762], [3.069, 0.829, 3.5], [9.909, 4.516, 5.153], [5.801, 10.011, 4.884], [0.061, 7.339, 0.067], [4.748, 8.98, 1.938], [7.619, 7.141, 1.085], [1.759, 10.248, 0.979], [0.849, 10.327, 8.688], [4.173, 1.147, 10.149], [9.24, 9.94, 1.88], [9.36, 2.186, 7.987], [4.945, 2.75, 5.426]]}}, "structure_relaxed_by_dft": {"cubic_cell_side_angstrom": 10.767, "positions_angstrom": {"Ge": [[9.767, 4.082, 0.425], [3.455, 7.101, 4.451], [5.932, 6.282, 8.982], [6.931, 4.632, 6.64], [6.43, 0.914, 1.423], [6.646, 7.689, 6.751], [4.133, 5.143, 2.303], [6.45, 0.87, 7.645], [0.401, 7.534, 3.61], [3.441, 7.226, 10.62]], "In": [[7.118, 3.852, 2.802], [0.918, 7.413, 7.088], [8.591, 9.365, 9.047], [3.405, 9.575, 6.927], [6.739, 3.799, 10.087], [8.098, 7.059, 4.162], [9.445, 10.045, 5.725], [3.587, 4.127, 8.104]], "O": [[6.17, 1.081, 5.864], [7.727, 6.268, 6.005], [8.309, 8.364, 2.633], [4.199, 6.754, 1.461], [7.536, 8.775, 5.383], [7.172, 7.823, 8.431], [2.842, 9.789, 2.67], [5.393, 9.031, 6.591], [9.611, 5.868, 0.842], [5.363, 4.141, 1.678], [9.939, 0.601, 9.128], [0.052, 0.339, 1.695], [7.237, 5.043, 8.345], [4.098, 2.443, 3.678], [4.164, 5.53, 4.066], [9.367, 3.793, 9.354], [6.873, 5.952, 10.516], [7.884, 0.139, 0.752], [4.77, 8.197, 3.91], [0.706, 4.281, 10.42], [6.408, 4.084, 4.927], [5.494, 6.314, 7.056], [0.007, 8.471, 5.045], [1.881, 6.534, 10.748], [3.896, 10.708, 5.126], [7.715, 10.432, 7.501], [8.593, 3.688, 6.533], [6.015, 10.215, 2.949], [4.898, 4.84, 9.507], [7.2, 5.969, 2.704], [9.227, 0.174, 3.726], [0.524, 9.271, 10.426], [2.027, 6.987, 3.416], [4.549, 7.427, 9.306], [9.014, 3.384, 3.697], [1.861, 0.338, 7.111], [6.212, 8.459, 0.76], [8.965, 8.418, 0.102], [2.08, 8.735, 8.255], [2.275, 0.342, 9.968], [10.022, 1.216, 6.268], [3.106, 2.843, 6.391], [0.48, 2.965, 7.717], [10.026, 6.147, 3.849], [3.282, 8.906, 0.4], [1.234, 0.933, 4.278], [0.159, 8.337, 2.032], [2.54, 4.494, 2.051], [5.914, 1.983, 10.717], [7.375, 2.107, 8.478], [2.086, 5.489, 7.975], [8.156, 3.534, 0.886], [6.769, 1.841, 2.822], [2.804, 7.697, 5.944], [0.598, 3.275, 4.701], [10.187, 9.144, 7.569], [4.832, 0.106, 0.97], [10.504, 6.752, 8.937], [4.859, 0.481, 8.339], [10.626, 5.642, 6.57], [3.135, 2.861, 9.896], [0.027, 3.017, 1.613], [5.491, 3.471, 7.175], [2.504, 1.424, 1.571]], "Sn": [[10.362, 1.868, 3.296], [1.281, 1.976, 6.12], [0.258, 4.853, 8.475], [1.953, 3.197, 0.76], [3.058, 0.818, 3.484], [9.878, 4.504, 5.141], [5.8, 9.988, 4.858], [0.06, 7.319, 0.068], [4.729, 8.936, 1.92], [7.612, 7.119, 1.092], [1.747, 10.205, 0.978], [0.843, 10.305, 8.661], [4.149, 1.139, 10.131], [9.212, 9.921, 1.865], [9.331, 2.189, 7.972], [4.933, 2.759, 5.396]]}}, "run_times": ["r²SCAN response to a field in our DFT code, 4 runs (98 to 101 atoms): 26 to 32 s each on one H100."]}